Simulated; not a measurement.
{"material": "amorphous Si₂N₂O", "defect": "Nb in place of Si", "method": "These results are calculated by density functional theory, in the hybrid HSE06 unless a key names another functional. The film is modelled by 6 periodic cells, with no surface, which were chosen from 32 for a low energy, a wide gap and few dangling bonds. First the learned potential PET-MAD-S 1.6 quenched 1 from the melt at about 60 K/ps, with springs to keep hot anions from pairing; learned NEP potentials quenched 5 from the melt at about 4 K/ps and a chosen density, with springs against gas molecules, and the learned PET-MAD-S 1.6 annealed those. r²SCAN then aged each by keeping whichever of over 100 local disturbances lowered it, and r²SCAN+rVV10 relaxed it to zero stress. Plain r²SCAN then relaxed its atoms once more. Each site is a random Si atom of a cell. The film only relaxes about the defect, and isn't melted or annealed with it, so an impurity that was there during growth may be bonded otherwise. Our plane-wave PAW DFT code relaxed each charge at fixed volume and spin, first in r²SCAN (500 eV) from distorted starts and from the neighbouring charges' structures, and then in HSE06 (450 eV) from the best of those, at the k-point (¼, ¼, ¼), with Γ too for the band edges. Spin–orbit coupling and zero-point motion are left out. Charged cells have Kumagai and Oba's correction, and vertical levels that of Gake et al., both in our own code, with the film's dielectric constants from perturbation theory in r²SCAN, at Γ in one to three of its cells.", "known_error": "In our tests, mostly on vacancies, H and main-group guests in oxides and nitrides, a site's thermodynamic level in HSE06 moved by 0.05 eV in VASP at the same structures (root mean square), by 0.2 in a cell four times as large, and by 0.2 with 60% more starts, which moved a mean of six sites by 0.1. Most hardly moved, and a few by 1 eV or more. Those starts moved HSE06's vertical levels by 0.4 eV, and formation energies in both HSE06 and r²SCAN by 0.2, apart from two sites in Si₃N₄. Where we compared them, HSE06's gaps of such cells lay from about 1.5 eV under measured ones (SiO₂ and AlN) to about 1 over (Nb₂O₅), so whether a level near an edge is in a real film's gap isn't settled.", "check_against_measurements": "We found no measured level of an identified defect in an amorphous nitride. In HSE06, eleven vertical levels in amorphous oxides were 0.9 eV from measured absorption, photoemission and detrapping energies (root mean square), which misses our bar of 0.6, though an absorption also has the attraction that these leave out. The error in a change was 1.2 eV, against 2.1 for predicting none. HSE06's thermodynamic levels in two silicate glasses failed against redox potentials in melts: under 80% of pairs were in order, and changes were worse than predicting none. A melt compensates each charge and these cells don't, and the errors follow the defect's charge, by about 1 eV for each unit.", "definitions": "A level is the Fermi level at which two relaxed charges are equal in energy, whatever barrier lies between them. A vertical level keeps the atoms of its first charge, and has no attraction between electron and hole. Each method's edges are its own highest filled and lowest empty levels of the same cell with nothing added. They can be tail states, and they and the film's own traps can lie on the miscoordinated atoms that a fast quench leaves. U is the level at which a charge gains an electron less that at which it loses one. It is given only at sites where every carrier is on or beside the defect, and the spin on the Nb changes in both steps with no bond between anions made or broken, so its mean needn't be the difference of the mean levels. A carrier counts as spread if under about half of it lies in a sphere of 15 atoms' volume. So small a cell can't hold a shallow, hydrogen-like state. A state with no unpaired electron is spin-restricted. Each method has its own state of each charge, which is the lowest that it found, except that one with a spread carrier has to be 0.7 eV lower to count, and one with a carrier trapped elsewhere 0.5 eV. Charges that weren't tried can be lower, as the film itself can trap further carriers. A bond is any contact within 0.45 Å of the covalent radii's sum that no third atom bridges at over 80°. Formation energies have the Fermi level at the method's own valence edge, and exchange atoms with bcc Nb and Si. They leave out what the glass itself gained, where undoing the defect shows a gain. If the Nb held all the change, its formal valence would be the charge plus 4. An atom's spin or share is that in its Voronoi cell.", "charges_tried": ["+1", "0", "−1"], "site": "4 of 6", "place_angstrom": [0.45, 7.12, 0.78], "bonds_of_the_Si_that_was_there_in_r2scan": "N at 1.66, N at 1.68, N at 1.71, N at 1.75 Å", "the_host_cells_atoms_by_number_of_bonds_in_r2scan": {"N": {"2": 1, "3": 42, "4": 1}, "O": {"2": 21, "3": 1}, "Si": {"4": 43, "5": 1}}, "structure_before_relaxing_made_from_the_r2scan_host": {"lattice_angstrom": [[10.914, -0.054, 0.13], [-0.053, 10.966, 0.241], [0.13, 0.241, 10.804]], "positions_angstrom": {"N1": [7.07, 7.89, 7.65], "N2": [8.35, 8.56, 3.06], "N3": [9.15, 5.31, 3.82], "N4": [4.66, 2.95, 1.29], "N5": [0.16, 7.31, 9.92], "N6": [0.18, 7.77, 3.77], "N7": [9.4, 1.36, 2.13], "N8": [4.72, 7.59, 9.45], "N9": [7.15, 4.11, 5.3], "N10": [1.96, 6.48, 0.44], "N11": [10.13, 6.5, 1.86], "N12": [2.48, 6.41, 8.42], "N13": [0.32, 10.53, 9.38], "N14": [7.04, 9.57, 5.29], "N15": [10.69, 0.41, 7.08], "N16": [4.58, 2.88, 9.33], "N17": [0.65, 8.8, 1.21], "N18": [1.11, 5.06, 3.79], "N19": [4.57, 0.67, 7.57], "N20": [6.7, 1.43, 5.86], "N21": [6.26, 9.37, 9.93], "N22": [10.74, 10.15, 3.73], "N23": [9.74, 8.45, 8.15], "N24": [2.72, 9.41, 2.91], "N25": [6.81, 4.29, 10.28], "N26": [9.08, 0.67, 4.9], "N27": [0.22, 2.04, 4.36], "N28": [8.83, 8.58, 10.92], "N29": [4.14, 2.86, 6.56], "N30": [2.09, 1.67, 8.58], "N31": [4.63, 4.91, 4.65], "N32": [6.81, 4.12, 2.55], "N33": [9.22, 5.74, 6.67], "N34": [9.28, 2.9, 6.58], "N35": [4.42, 7.42, 1.33], "N36": [1.86, 0.17, 0.3], "N37": [9.03, 4.03, 0.93], "N38": [4.16, 11.0, 5.42], "N39": [3.83, 0.69, 2.48], "N40": [4.1, 5.25, 10.42], "N41": [7.07, 0.14, 3.15], "N42": [5.15, 9.08, 3.41], "N43": [2.75, 3.19, 3.56], "N44": [4.99, 5.14, 7.8], "O45": [4.12, 9.87, 0.55], "O46": [9.26, 8.27, 5.68], "O47": [2.71, 5.19, 6.16], "O48": [7.08, 1.91, 0.96], "O49": [8.5, 10.62, 9.13], "O50": [2.2, 10.32, 7.25], "O51": [0.53, 4.55, 7.42], "O52": [0.39, 3.21, 2.02], "O53": [0.66, 7.03, 6.59], "O54": [3.16, 6.91, 3.8], "O55": [2.4, 3.08, 10.89], "O56": [7.64, 10.5, 0.95], "O57": [7.62, 6.35, 1.67], "O58": [9.33, 3.99, 8.99], "O59": [6.92, 3.19, 7.84], "O60": [5.27, 2.46, 3.88], "O61": [7.24, 6.82, 5.12], "O62": [8.61, 6.26, 9.69], "O63": [4.64, 9.01, 7.33], "O64": [10.91, 2.27, 10.65], "O65": [2.31, 8.95, 9.78], "O66": [3.49, 5.1, 2.18], "Si67": [10.14, 1.57, 5.9], "Si68": [4.92, 8.69, 10.79], "Si69": [10.18, 0.81, 3.57], "Si70": [3.12, 10.66, 1.51], "Si71": [9.83, 4.28, 7.47], "Si72": [10.1, 2.67, 1.21], "Si73": [4.06, 10.4, 3.85], "Si74": [8.49, 4.71, 10.17], "Si75": [4.24, 4.56, 6.29], "Si76": [7.34, 8.14, 6.09], "Si77": [5.95, 3.99, 4.05], "Si78": [3.76, 2.05, 8.1], "Si79": [3.02, 5.13, 3.75], "Si80": [7.46, 0.29, 4.84], "Si81": [9.49, 7.61, 9.65], "Si82": [1.08, 3.31, 3.5], "Si83": [1.27, 9.93, 10.63], "Si84": [4.96, 1.43, 6.0], "Si85": [6.85, 9.4, 3.58], "Si86": [3.91, 3.59, 10.72], "Si87": [3.82, 10.33, 7.02], "Si88": [7.53, 2.85, 6.39], "Si89": [4.01, 2.37, 2.79], "Si90": [1.83, 7.37, 9.63], "Si91": [4.12, 6.09, 8.93], "Si92": [8.19, 5.49, 5.26], "Si93": [9.91, 10.19, 8.44], "Si94": [7.82, 0.76, 1.75], "Si95": [9.74, 8.76, 4.12], "Si96": [0.96, 9.08, 2.88], "Si97": [5.79, 8.5, 8.45], "Si98": [8.3, 4.97, 2.28], "Si99": [8.69, 7.56, 1.66], "Si100": [5.88, 3.93, 8.82], "Si101": [3.5, 6.02, 0.91], "Si102": [1.57, 5.78, 7.13], "Si103": [6.31, 3.32, 1.07], "Si104": [1.55, 1.88, 10.25], "Si105": [3.93, 7.98, 2.88], "Si106": [10.0, 7.32, 6.88], "Si107": [7.79, 9.88, 10.4], "Si108": [1.26, 0.34, 7.84], "Si109": [10.73, 6.05, 3.49], "Nb110": [0.45, 7.12, 0.78]}}, "gap_in_hse06_ev": 4.78, "gap_in_r2scan_ev": 3.81, "levels": [{"charges": "+1/0", "above_valence_edge_in_hse06_ev": 1.91, "below_conduction_edge_in_hse06_ev": 2.87, "above_valence_edge_in_r2scan_ev": 1.22}, {"charges": "0/−1", "above_valence_edge_in_hse06_ev": 2.38, "below_conduction_edge_in_hse06_ev": 2.39, "above_valence_edge_in_r2scan_ev": 1.81}], "vertical_levels": [{"from_charge": "+1", "to_charge": "0", "above_valence_edge_in_hse06_ev": 2.88, "below_conduction_edge_in_hse06_ev": 1.9}, {"from_charge": "0", "to_charge": "+1", "above_valence_edge_in_hse06_ev": 0.72, "below_conduction_edge_in_hse06_ev": 4.06}, {"from_charge": "0", "to_charge": "−1", "above_valence_edge_in_hse06_ev": 3.58, "below_conduction_edge_in_hse06_ev": 1.19}, {"from_charge": "−1", "to_charge": "0", "above_valence_edge_in_hse06_ev": 1.35, "below_conduction_edge_in_hse06_ev": 3.43}], "u_by_charge_in_hse06_ev": {"0": 0.48}, "states_in_hse06": [{"charge": "+1", "unpaired_electrons": 0, "lowest_of_the_charges_tried_at_fermi_levels": "below 1.91 eV", "formation_energy_in_r2scan_ev": 1.89, "correction_included_in_hse06_ev": 0.46, "bonds_of_the_added_Nb": "N at 1.87, N at 1.88, N at 1.90, N at 1.95, N at 2.77 Å", "unpaired_electrons_tried_in_either_method": [0], "starts": {"HSE06": 1, "r²SCAN": 7}, "largest_force_ev_per_angstrom": 0.029, "relaxed_positions_of_atoms_that_moved_over_0.15_angstrom": {"N6": [0.14, 7.73, 3.56], "N10": [2.14, 6.56, 0.4], "N11": [9.81, 6.27, 1.91], "N17": [0.62, 8.97, 1.19], "O57": [7.42, 6.32, 1.69], "Si99": [8.49, 7.52, 1.66], "Si101": [3.67, 6.01, 0.89], "Si109": [10.64, 5.96, 3.58]}}, {"charge": "0", "unpaired_electrons": 1, "carriers": "on or beside the defect", "lowest_of_the_charges_tried_at_fermi_levels": "above 1.91 eV and below 2.38 eV", "formation_energy_in_r2scan_ev": 3.11, "bonds_of_the_added_Nb": "N at 1.86, N at 1.94, N at 1.99, N at 2.01, N at 2.45 Å", "atoms_with_most_spin": [{"atom": "Nb110", "spin": 0.48}, {"atom": "Si109", "spin": 0.19, "from_the_added_atom_angstrom": 2.6, "bonds": "N at 1.70, N at 1.74, N at 1.78, N at 2.27 Å"}, {"atom": "N18", "spin": 0.1, "from_the_added_atom_angstrom": 3.6, "bonds": "Si at 1.70, Si at 1.77, Si at 1.90 Å"}], "unpaired_electrons_tried_in_either_method": [1], "starts": {"HSE06": 1, "r²SCAN": 9}, "largest_force_ev_per_angstrom": 0.02, "relaxed_positions_of_atoms_that_moved_over_0.15_angstrom": {"N6": [0.13, 7.69, 3.47], "N11": [9.56, 6.33, 1.74], "N17": [0.59, 8.99, 1.22], "N18": [1.17, 4.96, 3.97], "O57": [7.24, 6.4, 1.71], "Si95": [9.68, 8.67, 4.02], "Si98": [8.3, 5.11, 2.22], "Si99": [8.34, 7.57, 1.57], "Si109": [10.79, 5.87, 3.58], "Nb110": [0.32, 7.03, 1.12]}}, {"charge": "−1", "unpaired_electrons": 0, "carriers": "on or beside the defect", "lowest_of_the_charges_tried_at_fermi_levels": "above 2.38 eV", "formation_energy_in_r2scan_ev": 4.91, "correction_included_in_hse06_ev": 0.08, "bonds_of_the_added_Nb": "N at 1.85, N at 1.97, N at 2.01, N at 2.09, N at 2.39, Si at 2.45 Å", "unpaired_electrons_tried_in_either_method": [0, 2], "starts": {"HSE06": 1, "r²SCAN": 14}, "largest_force_ev_per_angstrom": 0.033, "relaxed_positions_of_atoms_that_moved_over_0.15_angstrom": {"N6": [0.13, 7.67, 3.48], "N11": [9.42, 6.41, 1.58], "N17": [0.57, 8.98, 1.24], "N18": [1.24, 4.89, 4.1], "N21": [6.15, 9.47, 9.85], "N28": [8.63, 8.6, 10.8], "O57": [7.12, 6.47, 1.8], "Si82": [1.15, 3.21, 3.59], "Si95": [9.68, 8.64, 4.01], "Si98": [8.29, 5.18, 2.21], "Si99": [8.25, 7.62, 1.54], "Si107": [7.7, 9.95, 10.31], "Si109": [10.93, 5.78, 3.47], "Nb110": [0.27, 6.99, 1.2]}}]}